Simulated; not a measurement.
{"formula": "C3H9Li2NO7S", "space_group": "P-1", "property": "relaxed structure and formation energy", "method": {"name": "r²SCAN+rVV10", "program": "dft", "known_error": "On molecular and organic crystals with hydrogen in our tests, none with a Hubbard U, it put 14 formation energies 0.1 eV per atom below their measured enthalpies, and made volumes 5% too small, on average. Its competing phases and elements may have used any of our builds. Put on one zero, their energies agreed within 0.13 meV per atom in nine of ten, but about one magnetic run in fifty ended in another state."}, "notes": ["The hull is built from a list of measured and predicted phases of these elements, in the same method. Most of those were relaxed by a learned potential and then loosely by DFT, which in a few left the potential's cell as it was.", "The formation energy leaves out zero-point energy, which matters with so much hydrogen, and in our tests those of compounds rich in N–H bonds lay 0.06 to 0.19 eV per atom below their measured enthalpies.", "An organic compound can lie far above the hull and still keep, since its bonds change only over high barriers.", "The groups are judged by their atoms' distances, and leave out bonds to metals.", "A label such as Li1 counts that element's sites, in the structure's order.", "The formation energy is relative to bcc Li, graphite, O₂ molecules, N₂ molecules, H₂ molecules and orthorhombic S₈.", "Our list of phases has no other structure of this formula, so none was compared.", "The gap in r²SCAN+rVV10 is typically 20 to 30% too narrow, by our tests."], "caution": "Some of these results are doubtful; see the notes after them.", "values": {"formation_energy_eV_per_atom": -1.073, "energy_above_hull_meV_per_atom": 60, "cohesive_energy_eV_per_atom": 4.34, "band_gap_eV": 5.84, "gap_is_direct": false, "least_direct_gap_eV": 5.89, "density_g_per_cm3": 1.8, "volume_Å3_per_atom": 8.68, "magnetic_order": "none", "covalent_groups_of_non_metals_per_formula_unit": {"C3H7NO2": 1, "SO4": 1, "H2O": 1}, "dimensions_of_bonding": 1, "is_polar": false, "nearest_neighbours_Å": {"O–H": 0.97, "N–H": 1.03, "C–H": 1.09, "C–O": 1.26, "O–S": 1.46, "Li–O": 1.88}, "neighbours": {"Li1 and Li2": "4 O at 1.88 to 1.96 Å [LiO₄ tetrahedron, angles 100 to 115°]", "C1": "2 H at 1.09 Å (109° apart), 1 N at 1.49 Å and 1 C at 1.51 Å (N–C–C 110°)", "C2": "2 O at 1.26 Å (124° apart) and 1 C at 1.52 Å", "C3": "2 H at 1.09 and 1.10 Å (107° apart) and 2 C at 1.51 and 1.52 Å (C–C–C 113°)", "O1": "1 C at 1.26 Å and 1 Li at 1.93 Å", "O2": "1 S at 1.49 Å and 2 Li at 1.93 and 1.96 Å", "O3": "2 H at 0.97 and 0.98 Å (102° apart) and 1 Li at 1.88 Å", "O4": "1 S at 1.46 Å", "O5 and O6": "1 S at 1.48 to 1.49 Å and 1 Li at 1.91 to 1.92 Å", "O7": "1 C at 1.26 Å and 2 Li at 1.91 and 1.95 Å", "N": "3 H at 1.03 Å and 1 C at 1.49 Å", "H1 and H4": "1 N at 1.03 Å, facing 1 O at 1.87 to 2.00 Å (N–H···O 153 to 158°)", "H2 and H7": "1 O at 0.97 to 0.98 Å, facing 1 O at 1.78 to 1.93 Å (O–H···O 148 to 165°)", "H3, H5, H8 and H9": "1 C at 1.09 to 1.10 Å", "H6": "1 N at 1.03 Å, facing 1 O at 2.01 Å (N–H···O 149°)", "S": "4 O (1 at 1.46, 1 at 1.48 and 2 at 1.49 Å)"}, "shortest_distances_of_other_pairs_Å": {"Li–Li": 3.1}, "lowest_mixture_of_other_formulas": [{"formula": "H2O", "space_group": "R-3", "share_of_atoms": 0.326, "formation_energy_eV_per_atom": -1.067, "structure_is_from": "the Materials Project"}, {"formula": "Li2CO3", "space_group": "C2/c", "share_of_atoms": 0.261, "formation_energy_eV_per_atom": -2.05, "structure_is_from": "the Materials Project"}, {"formula": "(NH4)2SO4", "space_group": "Pna2_1", "share_of_atoms": 0.245, "formation_energy_eV_per_atom": -0.92, "structure_is_from": "the Materials Project"}, {"formula": "C", "share_of_atoms": 0.087}, {"formula": "(NH4)2S5", "space_group": "P2_1/c", "share_of_atoms": 0.082, "formation_energy_eV_per_atom": -0.3, "structure_is_from": "the Materials Project"}], "energy_above_that_mixture_meV_per_atom": 60}, "measured": ["Measured at an unlisted temperature: a = 5.109 Å, b = 9.237 Å, c = 9.677 Å, α = 68.72°, β = 82.58° and γ = 89.05° (Sweetlin et al., Acta Crystallographica E, 2012; COD 2233708). The relaxed volume is 5.3% smaller. In the measured cell, the relaxed fractional coordinates put the farthest atom 0.63 Å from its measured place.", "Measured: volume 9.17 Å³/atom (296 K, diffraction)."], "structure": {"cell": {"a": 5.042, "b": 9.227, "c": 9.647, "alpha": 63.76, "beta": 82.8, "gamma": 86.25}, "sites": [["Li", "2i", 0.2289, 0.249, 0.1909], ["Li", "2i", 0.2389, 0.882, 0.9109], ["C", "2i", 0.258, 0.702, 0.4609], ["C", "2i", 0.2958, 0.8131, 0.6553], ["C", "2i", 0.4389, 0.733, 0.5585], ["O", "2i", 0.0518, 0.8487, 0.6428], ["O", "2i", 0.1362, 0.1697, 0.045], ["O", "2i", 0.221, 0.476, 0.1053], ["O", "2i", 0.1968, 0.3879, 0.7824], ["O", "2i", 0.2783, 0.1119, 0.8244], ["O", "2i", 0.4204, 0.7594, 0.0898], ["O", "2i", 0.4299, 0.8398, 0.7437], ["N", "2i", 0.1771, 0.8583, 0.3352], ["H", "2i", 0.0342, 0.8449, 0.2738], ["H", "2i", 0.0536, 0.5217, 0.1333], ["H", "2i", 0.0779, 0.6398, 0.5313], ["H", "2i", 0.0975, 0.9377, 0.3786], ["H", "2i", 0.3592, 0.631, 0.4046], ["H", "2i", 0.3422, 0.9098, 0.258], ["H", "2i", 0.352, 0.5524, 0.0976], ["H", "2i", 0.3919, 0.1916, 0.5142], ["H", "2i", 0.5227, 0.6187, 0.6388], ["S", "2i", 0.2963, 0.2302, 0.8896]], "relaxed_in": "r²SCAN+rVV10", "before_relaxation": {"source": "a measured one from the Crystallography Open Database", "space_group": "P-1", "cell": {"a": 5.109, "b": 9.237, "c": 9.677, "alpha": 68.72, "beta": 82.58, "gamma": 89.05}, "sites": [["Li", "2i", 0.2272, 0.2512, 0.2047], ["Li", "2i", 0.2349, 0.8829, 0.906], ["C", "2i", 0.2349, 0.709, 0.4451], ["C", "2i", 0.2965, 0.8146, 0.6478], ["C", "2i", 0.4192, 0.7346, 0.5438], ["O", "2i", 0.0637, 0.8578, 0.6378], ["O", "2i", 0.1386, 0.1787, 0.0478], ["O", "2i", 0.1998, 0.4629, 0.1742], ["O", "2i", 0.2486, 0.3748, 0.8016], ["O", "2i", 0.2641, 0.108, 0.8331], ["O", "2i", 0.4161, 0.7797, 0.0738], ["O", "2i", 0.4349, 0.832, 0.7394], ["N", "2i", 0.1701, 0.8593, 0.3326], ["H", "2i", 0.055, 0.846, 0.278], ["H", "2i", 0.058, 0.515, 0.16], ["H", "2i", 0.07, 0.66, 0.504], ["H", "2i", 0.109, 0.927, 0.38], ["H", "2i", 0.321, 0.649, 0.391], ["H", "2i", 0.321, 0.912, 0.268], ["H", "2i", 0.325, 0.527, 0.136], ["H", "2i", 0.431, 0.207, 0.513], ["H", "2i", 0.482, 0.643, 0.597], ["S", "2i", 0.3078, 0.2218, 0.9022]]}}, "notes_on_the_results": {"notes": ["DFT reaches this structure both by itself and after a learned potential has taken the relaxation's first steps. No distortion of lower symmetry was looked for, except any that an order of spins or orbitals brings, so the crystal may be unstable against one.", "The crystal's relaxation moved far from the starting structure.", "Its volume ends 5% smaller than in the measured structure from which it began. The calculation leaves out thermal and zero-point expansion.", "Through its 4 O, Li1 shares corners with 2 Li (Li–O–Li 107 to 109°) and 1 S. Through its 4 O, Li2 shares corners with 2 Li (Li–O–Li 107 to 109°) and 3 S. Through its 4 O, S shares corners with 4 Li. That count leaves out C and N.", "The strongest bonds, judged by their lengths, form chains, and the shortest contact between those is O–H at 1.78 Å. Between atoms other than H it is O–O at 2.73 Å.", "No moments survive from a start with parallel spins.", "The band gap is indirect, from the zone-boundary point k = (0.5, 0.5, 0.5) to the zone-boundary point k = (0, 0, 0.5). The least direct gap lies at the zone-boundary point k = (0, 0, 0.5). Here k is in the reciprocal axes of the conventional cell."]}, "run_times": {"relaxation_and_ground_state": ["The learned potential PET-MAD, first guess at the structure, which DFT may not use (46 atoms): 19 s on 4 vCPUs (Intel Xeon).", "r²SCAN+rVV10 single point, 2 runs (46 atoms, 30 k-points, spin-polarised): 12 to 17 s each on 16 vCPUs (AMD EPYC).", "r²SCAN+rVV10 relaxation, 5 runs (46 atoms): from 13 s (36 k-points, 2 steps) to 37 s (30 k-points, 15 steps) on 16 vCPUs (AMD EPYC), summing to 1.9 min.", "r²SCAN+rVV10 single point with band energies, 2 runs (46 atoms, 36 k-points): 14 s (bands at 29 k-points) and 25 s (bands at 113 k-points) on 16 vCPUs (AMD EPYC).", "Together these used 50 vCPU-minutes."]}}